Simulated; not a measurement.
{"formula": "Cd2SiO4", "space_group": "Fddd", "property": "the elastic constants, and the bulk, shear and Young's moduli", "method": {"name": "small strains, starting from the crystal as relaxed in RPBE", "program": "our DFT code", "run_in": "RPBE", "as_run": ["Our DFT code strained the relaxed crystal, in RPBE."], "by_quantity": ["bulk modulus: RPBE, Hill's mean"], "in_general": "The cell is strained slightly along each independent direction, its atoms are relaxed, and the elastic constants are read from the stresses, in the ground state's own method and magnetic order. The moduli are Hill's means for a dense polycrystal at 0 K. They say how a perfect crystal gives at first, and nothing of when it yields or breaks. Our DFT code, VASP or ABINIT gives the forces and stresses, and our own scripts fit the constants to them. Outside our DFT code they also relax the atoms, and they correct VASP's stress for its cutoff."}, "notes": ["Our DFT code strained the relaxed crystal, in RPBE."], "structure": {"origin_choice": 2, "cell": {"a": 6.212, "b": 10.191, "c": 11.993}, "sites": [["Cd", "16f", 0.125, 0.4364, 0.125], ["Si", "8a", 0.125, 0.125, 0.125], ["O", "32h", 0.028, 0.2732, 0.4494]], "relaxed_in": "RPBE", "starting_structure": "a calculated one from the Materials Project"}, "values": {"bulk_modulus_in_GPa": 92, "shear_modulus_in_GPa": 35, "Young's_modulus_in_GPa": 92}, "notes_on_the_results": {"notes": ["Elastic constants in GPa (atoms relaxed under strains of about 1%, x along a and y in the plane of a and b): C₁₁ = 129, C₁₂ = 40.1, C₁₃ = 109, C₂₂ = 125, C₂₃ = 69.0, C₃₃ = 225, C₄₄ = 22.4, C₅₅ = 45.9, C₆₆ = 29.4.", "A polycrystal, by Hill's mean: bulk modulus 92.4 GPa, shear modulus 34.7 GPa, Young's modulus 92.4 GPa, Poisson's ratio 0.33."]}, "run_times": {"this_calculation": ["Our DFT code, RPBE relaxation in a fixed cell for the elastic constants, 6 runs (14 atoms, 5×5×5 k-mesh): from 6 s to 15 s (both of those: 5 steps) on 16 vCPUs, summing to 51 s."]}}